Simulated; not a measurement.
{"formula": "Sc6CoRh2", "space_group": "Fmmm", "property": "a calculation that gave no result", "of": {"calculation": "magnetocrystalline anisotropy", "settings": {"functional": "r2SCAN", "self-consistent": false}}, "method": {"name": "magnetocrystalline anisotropy, for the crystal as relaxed in r²SCAN", "program": "dft"}, "notes": ["The remaining notes are on the crystal's structure and ground state.", "r²SCAN puts the magnetic metals Cr, Fe and Co too low in energy beside many of their compounds, so one that has been made can seem unstable, most of all where that element is among its competing phases.", "r²SCAN can give a metal moments that are too large, or that the real one lacks, and can choose the wrong order."], "structure": {"cell": {"a": 4.57, "b": 11.202, "c": 13.731}, "sites": [["Sc", "8h", 0, 0.3614, 0], ["Sc", "16m", 0, 0.1385, 0.1655], ["Co", "4a", 0, 0, 0], ["Rh", "8i", 0, 0, 0.3334]], "relaxed_in": "r²SCAN", "starting_structure": "a calculated one from the Alexandria database"}, "ground_state": {"method": "r²SCAN", "program": "dft", "energy_above_hull_meV_per_atom": 45, "magnetic_order": "ferromagnetic"}, "notes_on_the_results": {"notes": ["The anisotropy is not settled, since the spins' response to spin–orbit coupling could not be solved."]}, "run_times": {"this_calculation": ["r²SCAN single point with force-theorem magnetic anisotropy, stopped by an error (9 atoms, 324 k-points, spin-polarised): 48 s on 16 vCPUs (AMD EPYC)."]}}